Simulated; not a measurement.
{"material": "amorphous As₄₁Te₅₉", "family": "selector and phase-change alloys", "design": {"base": "Te", "second": "As", "second_percent": 41, "third": null, "third_percent": 0, "fourth": null, "fourth_percent": 0}, "nominal_atomic_percent": {"As": 41.0, "Te": 59.0}, "method": "One cell of this glass, which learned potentials quenched from the melt and DFT then relaxed. One cell's values scatter about the glass's. The melts were cooled under a load, which was chosen to bring six trial glasses near their measured densities. So fast a quench leaves more disorder than a real glass has, and the composition may really crystallise or unmix. VASP then calculated the cells in r²SCAN+rVV10 at one k-point, without spin. A learned potential proposes how the ions follow a strain or a field, and directions in which it slides are pinned. That can leave one cell's modulus a fifth too high. The moduli are Voigt's averages, an upper bound. Neighbours are counted within 0.4 Å of the sum of their covalent radii but not across four-membered rings, and their means are over the atoms. The mean bond length averages each kind of bond's median. The formation energy is from the elements' crystals and molecules, with no correction. The electrons' responses are plain r²SCAN's. The spectrum is of independent electrons on a finer mesh, with the empty bands raised by HSE06's shift. Tauc's line is fitted where α is 100,000 to 400,000 per cm. The index is at 1550 nm, from that spectrum alone. The index leaves out the defects' absorption, below the Tauc gap or under 0.25 eV in r²SCAN. A nearly gapless cell's index can be a fifth from the others'.", "check_against_measurements": {"summary": "Against measurements on chalcogenide films and glasses, this method's mean error, and its root-mean-square error in a change, were: density 3% low and 4% (32 cases, and 1 with no value); Young's modulus 14% low and 20% (32 cases); index 7% high and 11% (18 cases); dielectric constant κ 4% high and 24% (8 cases, and 2 with no value); Tauc gap 22% low and 29% (27 cases). Over amorphous materials of all sorts, they were 1% high and 2% for 50 bond lengths, and 1% high and 13% for 53 coordination numbers. Between like materials the Tauc gap did no better than predicting no change. There were too few cases to judge dielectric constant κ. No formation energy or thermal conductivity was compared.", "properties": {"density": {"bar": "met", "least_change_taken_as_resolved": "10%"}, "Young's modulus": {"bar": "missed, with an error in a change of 20%, against a bar of 13% and 44% for predicting no change", "least_change_taken_as_resolved": "22%"}, "refractive index": {"bar": "missed, with an error in a change of 11%, against a bar of 3.5% and 22% for predicting no change", "least_change_taken_as_resolved": "13%"}, "mean bond length": {"bar": "missed, with an error in a change of 2.7% among films, against a bar of 2% and 22% for predicting no change", "least_change_taken_as_resolved": "4%"}, "mean coordination number": {"bar": "missed, with an error in a change of 13% (15% among films), against a bar of 10% and 69% for predicting no change", "least_change_taken_as_resolved": "17%"}}, "failed": {"Tauc gap, between like materials": "an error in a change of 29%, against a bar of 9% and 24% for predicting no change"}}, "atoms_in_the_cell": {"As": 40, "Te": 58}, "density_g_per_cm3": 5.374, "youngs_modulus_gpa": 21.083, "mean_coordination": 2.551, "mean_bond_length_angstrom": 2.665, "formation_energy_ev_per_atom": 0.114, "bulk_modulus_gpa": 15.89, "shear_modulus_gpa": 8.243, "failures": [], "structure_from_the_learned_potential": {"cubic_cell_side_angstrom": 14.533, "positions_angstrom": {"As": [[3.155, 12.806, 9.435], [11.836, 9.903, 3.325], [3.387, 11.148, 11.253], [3.983, 4.007, 4.79], [11.373, 4.655, 13.556], [13.193, 11.979, 3.398], [10.229, 10.405, 5.088], [6.505, 9.841, 4.922], [4.474, 3.903, 11.689], [1.537, 1.212, 14.416], [11.035, 4.743, 9.758], [3.445, 2.794, 2.698], [6.297, 5.571, 11.826], [13.012, 13.533, 12.973], [11.792, 0.759, 3.747], [5.542, 9.527, 8.406], [2.199, 10.969, 2.032], [13.046, 7.947, 4.15], [13.27, 6.227, 13.26], [14.127, 10.444, 7.551], [2.765, 5.629, 11.146], [10.193, 5.942, 0.754], [10.866, 7.142, 9.014], [5.047, 0.947, 2.243], [4.099, 4.737, 1.281], [3.599, 3.29, 13.887], [7.395, 1.657, 2.795], [0.421, 2.648, 11.283], [5.569, 12.772, 6.854], [10.351, 13.096, 1.466], [7.16, 10.896, 7.103], [9.838, 5.459, 11.815], [14.206, 2.652, 13.672], [0.167, 10.001, 0.9], [9.702, 3.984, 4.531], [6.495, 4.297, 1.303], [7.589, 5.803, 7.297], [7.625, 11.721, 13.497], [3.897, 2.235, 6.587], [7.393, 5.762, 14.072]], "Te": [[10.579, 8.472, 0.134], [11.448, 10.314, 7.426], [0.544, 8.568, 5.812], [12.113, 5.125, 2.437], [6.129, 0.112, 9.824], [0.499, 13.012, 9.483], [7.132, 3.227, 4.878], [10.192, 3.053, 2.117], [11.561, 11.73, 14.131], [14.255, 6.466, 7.574], [8.318, 14.068, 4.096], [4.075, 8.285, 0.145], [0.573, 10.93, 11.483], [6.903, 8.068, 1.112], [12.262, 13.268, 5.468], [0.85, 4.891, 14.269], [1.702, 5.255, 4.385], [2.537, 0.218, 5.574], [7.455, 0.114, 6.658], [9.147, 0.34, 14.51], [14.142, 3.652, 5.187], [11.079, 2.157, 5.875], [4.924, 11.941, 4.457], [8.84, 3.669, 8.256], [8.459, 11.235, 1.589], [5.59, 12.158, 0.533], [9.589, 10.347, 11.028], [3.465, 8.847, 2.849], [8.288, 7.61, 9.084], [6.304, 11.922, 10.708], [14.326, 13.925, 0.773], [10.061, 13.452, 8.618], [8.197, 3.458, 12.435], [4.396, 7.671, 11.541], [11.823, 12.162, 10.347], [12.963, 1.517, 10.015], [11.538, 8.575, 12.083], [0.392, 0.719, 7.366], [6.853, 6.111, 3.175], [2.069, 0.547, 11.947], [11.346, 6.642, 6.451], [3.301, 5.717, 8.525], [14.373, 8.672, 9.548], [11.287, 0.989, 12.581], [5.048, 8.034, 6.232], [9.237, 7.97, 4.979], [5.412, 1.363, 14.206], [3.199, 12.466, 13.534], [7.161, 9.304, 12.476], [3.181, 10.649, 7.918], [1.053, 11.466, 4.375], [1.97, 3.037, 8.231], [1.358, 8.618, 13.569], [13.634, 5.464, 10.807], [14.497, 7.638, 1.998], [5.899, 4.303, 8.622], [14.174, 1.724, 3.066], [8.794, 0.542, 10.528]]}}, "structure_relaxed_by_dft": {"cubic_cell_side_angstrom": 14.756, "positions_angstrom": {"As": [[3.367, 12.763, 9.788], [12.12, 9.709, 3.396], [3.189, 11.39, 11.854], [3.838, 4.207, 5.021], [11.487, 4.76, 13.759], [13.061, 12.013, 3.276], [10.142, 9.876, 4.856], [6.457, 9.854, 5.004], [4.68, 4.014, 12.13], [1.36, 1.436, 14.59], [11.07, 4.642, 9.963], [3.411, 3.083, 2.873], [6.392, 5.791, 12.196], [13.431, 13.859, 12.998], [11.799, 0.641, 3.837], [5.749, 9.495, 8.564], [1.919, 11.225, 1.864], [13.669, 8.087, 4.438], [13.401, 6.343, 13.341], [13.253, 10.802, 8.011], [2.893, 5.644, 11.421], [10.49, 6.114, 0.824], [10.997, 7.027, 9.151], [5.039, 1.211, 2.642], [4.14, 4.974, 1.404], [3.593, 3.494, 14.282], [7.467, 1.796, 2.888], [0.342, 3.198, 11.304], [5.644, 12.832, 6.972], [10.776, 13.476, 1.07], [7.243, 10.936, 7.138], [9.904, 5.544, 12.011], [14.337, 2.93, 13.682], [14.614, 9.98, 1.032], [10.003, 3.935, 4.859], [6.559, 4.558, 1.469], [7.647, 5.539, 7.486], [7.888, 12.043, 13.113], [4.034, 2.239, 6.606], [7.536, 5.933, 14.395]], "Te": [[10.805, 8.625, 0.081], [10.69, 10.222, 7.372], [0.757, 9.292, 5.882], [12.544, 5.187, 2.3], [6.445, 0.14, 10.076], [0.785, 12.926, 9.184], [7.415, 3.418, 4.937], [10.512, 3.225, 2.383], [11.792, 12.033, 13.871], [0.47, 7.03, 7.674], [8.296, 14.313, 4.088], [4.062, 8.7, 0.147], [0.562, 11.317, 12.039], [6.794, 8.392, 1.031], [12.155, 13.222, 5.397], [0.866, 5.116, 14.363], [1.388, 5.163, 4.969], [2.642, 0.258, 5.577], [7.512, 0.0, 6.72], [9.55, 0.585, 14.494], [14.145, 3.279, 5.626], [11.126, 1.8, 6.088], [4.903, 11.936, 4.587], [9.129, 3.523, 8.468], [8.809, 11.67, 1.465], [6.431, 12.736, 0.455], [9.639, 10.245, 11.015], [3.402, 9.331, 2.849], [8.421, 7.474, 9.089], [6.431, 12.201, 10.835], [14.439, 14.285, 0.627], [9.926, 13.37, 8.371], [8.222, 3.638, 12.778], [4.352, 7.79, 11.77], [12.011, 12.046, 10.058], [13.435, 1.666, 10.0], [11.66, 8.612, 12.191], [0.561, 0.546, 7.572], [6.774, 6.571, 3.181], [2.281, 0.52, 12.324], [11.921, 6.674, 6.669], [3.609, 5.492, 8.798], [14.233, 8.862, 9.58], [11.698, 1.091, 12.512], [5.106, 8.033, 6.44], [9.797, 7.217, 4.948], [5.266, 1.46, 0.045], [3.577, 13.223, 13.697], [7.317, 9.499, 12.6], [3.387, 10.63, 8.256], [0.781, 11.922, 4.159], [2.26, 2.899, 8.482], [1.044, 9.028, 13.65], [13.971, 5.623, 10.904], [0.113, 7.61, 2.118], [6.102, 4.107, 9.045], [14.238, 1.646, 3.349], [9.208, 0.282, 10.559]]}}, "run_times": ["melt and quench on a learned NEP in LAMMPS, and an anneal on PET-MAD-S 1.6, 6 runs (98 to 102 atoms): 855 to 1,251 s each on 4 vCPUs (AMD EPYC, Intel Xeon).", "r²SCAN+rVV10 relaxation in VASP, 6 runs (98 to 102 atoms): 991 to 1,653 s each on 16 vCPUs (AMD EPYC, Intel Xeon).", "r²SCAN response to a field in VASP, with no result, 3 runs: 79 to 4,551 s each on 16 vCPUs (AMD EPYC, Intel Xeon).", "r²SCAN+rVV10 elastic constants in VASP, 6 runs (98 to 102 atoms): 1,029 to 1,365 s each on 16 vCPUs (AMD EPYC, Intel Xeon).", "HSE06 levels in VASP, 4 runs (98 to 102 atoms): 113 to 462 s each on 16 vCPUs (AMD EPYC).", "r²SCAN optical spectrum in VASP, 4 runs (98 to 102 atoms): 667 to 1,013 s each on 16 vCPUs (AMD EPYC).", "r²SCAN response to a field in VASP (98 atoms): 7,473 s on 16 vCPUs (AMD EPYC)."]}